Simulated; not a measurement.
{"formula": "HfMnNi6", "space_group": "P6_3/mmc", "property": "magnetic ground state among collinear orders", "method": {"name": "r²SCAN", "program": "dft", "known_error": "On metals of V to Ni other than oxides and halides in our tests, it told rightly whether a magnet has a net moment or is an antiferromagnet in 82 of 96, made strong magnets' net moments 14% too large on average, and gave moments to 13 of 22 that have no magnetic order. Its competing phases and elements may have used any of our builds. Put on one zero, their energies agreed within 0.13 meV per atom in nine of ten, but about one magnetic run in fifty ended in another state."}, "notes": ["The moments are spins alone, and a site's is that within a sphere whose radius is about 0.4 of its atom's shortest bond.", "A label such as Ni1 counts that element's sites, in the structure's order.", "The values with spin–orbit coupling rest on a further run, with no atom moved and the spins started along c. All the others leave it out.", "Moments that are too large can reverse the polarisation's sign, as they do in iron.", "In our tests r²SCAN made most magnetic metals' net moments too large, a few by over half. A weak moment can be several times too large, and even a large one may not be real."], "caution": "Some of these results are doubtful; see the notes after them.", "values": {"magnetic_order": "ferromagnetic", "kind_of_order_is_decided_in_this_method": true, "net_moment_μB_per_formula_unit": 5.58, "magnetisation_T": 0.68, "site_moments_μB": {"Hf": -0.14, "Mn": 3.68, "Ni1": 0.38, "Ni2": 0.45}, "spin_polarisation_at_fermi_level_percent": -28, "with_spin_orbit": {"sizes_of_spin_moments_μB": {"Mn": 3.65, "Ni": 0.39}, "net_spin_moment_μB_per_formula_unit": 5.39}, "without_it_on_the_same_k_points": {"sizes_of_spin_moments_μB": {"Mn": 3.65, "Ni": 0.39}, "net_spin_moment_μB_per_formula_unit": 5.39}, "list_of_orders": [{"order": "parallel spins", "energy_meV_per_magnetic_atom": 0}, {"order": "spins opposed in half of the Mn–Mn pairs at 5.11 Å and none at 5.15 Å", "energy_meV_per_magnetic_atom": 168}, {"order": "spins opposed in 1/3 of the Mn–Mn pairs at 5.11 Å and 2/3 at 5.15 Å", "energy_meV_per_magnetic_atom": 182}, {"order": "spins opposed in half of the Mn–Mn pairs at 5.11 Å and 2/3 at 5.15 Å", "energy_meV_per_magnetic_atom": 203}, {"order": "spins opposed in all of the Mn–Mn pairs at 5.11 Å and none at 5.15 Å", "energy_meV_per_magnetic_atom": 232}]}, "structure": {"cell": {"a": 5.148, "c": 8.32}, "sites": [["Hf", "2a", 0, 0, 0], ["Mn", "2c", "1/3", "2/3", 0.25], ["Ni", "6g", 0.5, 0, 0], ["Ni", "6h", 0.8224, 0.6448, 0.25]], "relaxed_in": "r²SCAN", "starting_structure": "a calculated one, made by putting other elements into a structure from the Materials Project or the Crystallography Open Database and relaxing it with the learned potential PET-OMat"}, "ground_state": {"method": "r²SCAN", "program": "dft", "energy_above_hull_meV_per_atom": 58}, "notes_on_the_results": {"notes": ["By their coarse meshes of k-points, the list's energies can be several meV off.", "The polarisation is averaged over about 0.1 eV, and is negative since it favours the minority spin.", "This is the lowest state found from seven collinear starts. The list's distances and energies, per Mn, are from rougher runs with fewer k-points, on the structure relaxed from parallel spins. With the two compared states relaxed and with the full k-points, the best other state lies 154 meV per Mn higher. The list leaves out further states, from +226 up."]}}